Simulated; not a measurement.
{"formula": "Ba2GaSi", "space_group": "Amm2", "property": "orbital make-up of the electronic states", "method": {"name": "r²SCAN, with Löwdin's projections of the states", "program": "our DFT code", "known_error": "In our tests on 61 crystals, our DFT code and VASP agreed within 0.05 eV on a centre and 1 point on a share nine times in ten, but another choice of orbitals often changes a share by 10 to 60% of itself, and typically moves a centre by 0.1 eV, or by 0.3 for an early metal's d and 0.7 for a metal's p."}, "notes": ["Our DFT code projects the states on free atoms' orbitals, made orthogonal by Löwdin's method, and our own script averages over energy, so counts and shares are approximate.", "A shell's centre is the mean energy of the middle 80% of its filled states, over all its element's atoms, and its marks are the means around their 10% and 90% points. Its count includes its share of the bonds, so a formally empty shell has one too.", "Energies are from the Fermi level, and states are counted down to −17 eV. A shell may have gaps between its marks, so its centre is a mean and needn't be a level. Weight in a distant band can pull a mark far out, and the centre too.", "Densities of states are of both spins, and are converged to about 5%, except beside narrow peaks and in dips. Those at the Fermi level are averaged over about 0.1 eV, so beside a steep edge they take in its tail.", "The rest of the states lies in shells that aren't named, such as most elements' outer s, or in no orbital, as between the atoms. Most metals' empty p shells aren't projected on, so their neighbours' counts and shares take in part of that weight.", "The empty d shell of Ba is projected on for the shares, and not for the counts.", "The d shell of Ba is wide enough to take in part of the neighbours' states, so its weight at the Fermi level can be too high.", "These states are calculated without spin–orbit coupling, which would split Ba 5p."], "caution": "The crystal's structure or ground state is in some doubt; see the notes after the results.", "structure": {"cell": {"a": 4.296, "b": 4.998, "c": 12.56}, "sites": [["Ba", "2a", 0, 0, 0], ["Ba", "2b", 0.5, 0, 0.2791], ["Ga", "2a", 0, 0, 0.6961], ["Si", "2b", 0.5, 0, 0.5808]], "relaxed_in": "r²SCAN", "starting_structure": "a calculated one from the Open Quantum Materials Database"}, "values": {"filled_shells": {"Ba 5p": {"electrons_per_atom": 6.0, "centre_eV": -14.0, "lower_mark_eV": -14.3, "upper_mark_eV": -13.8}, "Ga 4s": {"electrons_per_atom": 1.4, "centre_eV": -5.86, "lower_mark_eV": -8.2, "upper_mark_eV": -2.9}, "Ga 4p": {"electrons_per_atom": 2.8, "centre_eV": -1.86, "lower_mark_eV": -7.9, "upper_mark_eV": -0.4}, "Si 3p": {"electrons_per_atom": 3.6, "centre_eV": -1.67, "lower_mark_eV": -5.3, "upper_mark_eV": -0.5}}, "states_at_the_fermi_level_per_eV_per_atom": 0.49, "mean_states_per_eV_per_atom_in_ranges_from_the_fermi_level": {"−1.5 to 0 eV": 0.71, "−0.3 to 0 eV": 0.38, "0 to 0.3 eV": 0.59, "0 to 1.5 eV": 0.71}, "shares_at_the_fermi_level_percent": {"Ba 5d": 53, "Ga 4p": 31, "Si 3p": 8, "Ga 4s": 1, "the rest": 7}, "states_at_the_fermi_level_per_eV_per_atom_of_its_element": {"Ba 5d": 0.52, "Ga 4s": 0.018, "Ga 4p": 0.59, "Si 3p": 0.16}}, "ground_state": {"method": "r²SCAN", "program": "our DFT code", "energy_above_hull_meV_per_atom": 21, "magnetic_order": "ferromagnetic", "kind_of_order_is_decided_in_this_method": false}, "notes_on_the_results": {"notes": ["Within 1.5 eV of the Fermi level the density of states, per eV and atom and averaged over about 0.1 eV, is highest (1.13) at −0.60 eV. It stays above half of that from −1.03 to −0.38 eV. Within 1.5 eV of the Fermi level it is lowest (0.36) at −0.20 eV.", "The remaining notes are on the crystal's structure and ground state.", "The magnetic order is undecided, since a rougher run with opposed spins, which are slight within the atomic spheres, ended near or below parallel spins and wasn't followed up. DFT often gives a metal weak moments that the real one lacks, so this one's may not be real."]}, "run_times": {"this_property": ["Our DFT code, r²SCAN single point with density of states, 2 runs (4 atoms, 8×8×8 k-mesh, 2,940-point k-mesh for the density of states, spin-polarised): 51 to 53 s each on 16 vCPUs (AMD EPYC).", "Of these, the runs added for the analysis of the shells (methods run: r²SCAN) used 14 vCPU-minutes.", "Of these, the runs added for the analysis of the Fermi level (methods run: r²SCAN) used 14 vCPU-minutes.", "A calculation may also rest on runs that weren't added for it."]}}